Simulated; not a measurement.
{"formula": "CsPbVBr6", "space_group": "C2", "property": "effective masses", "method": {"name": "r²SCAN+U+rVV10 without spin–orbit coupling or phonons, as the bare bands' conductivity masses, averaged over each edge's carriers at 300 K", "program": "The DFT code and BoltzTraP2 26.3.1"}, "notes": ["A carrier's mass is the harmonic mean over directions.", "The distance to the next band is the least at one k-point, among the states within 0.1 eV of the edge.", "A density-of-states mass is that of one band with both spins which would hold as many carriers.", "Spin–orbit coupling on its heavy atoms can change the masses markedly.", "The moments are held in their order, which a real crystal may have lost at 300 K. Another order, even of nearly the same energy, can halve or double a heavy mass.", "Values are capped at 50 mₑ. A heavier mass is only rough, and the interpolation's noise can make it far too light.", "These masses can depend strongly on the U, and with the same U two codes differed by a quarter in one of our tests. Real carriers in such a crystal may hop as small polarons, which are left out.", "Coordinates of k are in the reciprocal axes of the conventional cell.", "The remaining notes are on the crystal's structure and ground state.", "In our tests on five chlorides and bromides, the gap in r²SCAN with a U was up to 1.5 eV too narrow.", "r²SCAN+U+rVV10 can choose the wrong magnetic order, or give one to a crystal that really has none.", "With a U, an order of the d orbitals can distort a crystal far more than it really does."], "caution": "Some of these results are doubtful; see the notes after them.", "structure": {"cell": {"a": 7.213, "b": 12.746, "c": 7.717, "beta": 90.41}, "sites": [["Cs", "2a", 0, 0, 0], ["Pb", "2b", 0, 0.3361, 0.5], ["V", "2b", 0, 0.6668, 0.5], ["Br", "4c", 0.13, 0.524, 0.3003], ["Br", "4c", 0.1441, 0.8055, 0.302], ["Br", "4c", 0.2108, 0.171, 0.3059]], "relaxed_in": "r²SCAN+U+rVV10 (U = 1 eV on V)", "starting_structure": "a calculated one from the Alexandria database"}, "values": {"electron_mass_mₑ": 17, "electron_masses_by_direction_mₑ": {"along b": 8.0, "at 3° from a": 21, "at 3° from the normal to the ab plane": "over 50"}, "electron_density_of_states_mass_mₑ": 8.0, "effective_density_of_conduction_states_at_300_K_per_cm3": 5.7e+20, "conduction_bottom_at": "Γ", "distance_to_the_next_conduction_band_of_its_spin_eV": 1.24, "distance_to_the_conduction_bottom_of_the_other_spin_eV": 1.29, "hole_mass_mₑ": 3.4, "hole_masses_by_direction_mₑ": {"along b": 2.0, "at 12° from the normal to the bc plane": 4.2, "at 12° from c": 7.8}, "hole_density_of_states_mass_mₑ": 3.2, "effective_density_of_valence_states_at_300_K_per_cm3": 1.5e+20, "valence_top_at": "near k = (0.17, 0, 0.49)", "distance_to_the_next_valence_band_of_its_spin_eV": 0.35, "distance_to_the_valence_top_of_the_other_spin_eV": 0.38}, "ground_state": {"method": "r²SCAN+U+rVV10", "program": "dft", "energy_above_hull_meV_per_atom": 79, "magnetic_order": "ferromagnetic", "kind_of_order_is_decided_in_this_method": false}, "notes_on_the_results": {"notes": ["The conduction band comes within 0.02 eV of its bottom at a point near k = (0.17, 0, 0.49) too.", "Electrons, whose edge lies at Γ: 7.97 mₑ along b, 20.7 at 3° from a and 160 at 3° from the normal to the ab plane, with a harmonic mean of 16.6. Their band comes within 0.02 eV of that edge at a point near k = (0.17, 0, 0.49), where the gap counts as direct. Their density-of-states mass, that of one band with both spins which would hold as many carriers as all their valleys do, is 8.01 mₑ. At the edge's own wavevector, the next band of its spin lies 1.48 eV higher. Among the states within 0.1 eV of the edge, that vertical distance falls to about 1.24 eV. The other spin's edge lies about 1.29 eV higher.", "HSE06 puts the conduction bottom near k = (0.33, 1, 0), so the electrons' masses may differ from these.", "HSE06 puts the valence top near k = (0.33, 1, 0.33), so the holes' masses may differ from these.", "The gap of these bands, 1.12 eV, is well under HSE06's, 2.19, but HSE06 can overstate the gaps of such compounds, so either may be the nearer.", "The remaining notes are on the crystal's structure and ground state.", "The crystal's relaxation began in space group P312 with 9 atoms in the primitive cell, and didn't keep that symmetry.", "The magnetic order is undecided, since the lowest states are too close to rank with confidence. The spins lie 7.2 Å or more apart and hardly couple, so they would be paramagnetic at all but the lowest temperatures."], "on_the_method": {"known_error": "We have no test on magnets or on bands as narrow as its electrons' and holes', whose masses depend strongly on the functional and the U, and whose real carriers often hop as small polarons."}}, "run_times": {"this_property": ["r²SCAN+U+rVV10 single point with band energies, 6 runs (9 atoms, 108 k-points, spin-polarised): from 22 s (bands at 1 k-point) to 72 s (bands at 320 k-points) on 16 vCPUs (Intel Xeon), summing to 4.8 min.", "BoltzTraP2, band interpolation and Boltzmann transport (9 atoms, 4 bands, 499 irreducible k-points): 5 s on 4 vCPUs (Intel Xeon).", "Together these used 77 vCPU-minutes."]}}